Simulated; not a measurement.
{"material": "amorphous Bi₅₃Pb₂₈Al₁₉ oxide", "nominal_atomic_percent": {"Al": 8.05, "Bi": 22.46, "O": 57.63, "Pb": 11.86}, "how_its_cells_were_made": "The learned potential PET-MAD-S 1.6 cooled 6 melts of about 98 atoms (starting temperature 4100 to 4500 K) at 90 to 99 K/ps, with its pressure corrected to DFT's, to 45% of their starting temperature, and then to 300 K in a few ps. VASP, in r²SCAN+rVV10 without spin, then relaxed each glass's atoms and volume at 0 K. Springs kept the hot anions from pairing. So fast a quench leaves more disorder than a real glass has, and the composition may really crystallise or unmix.", "cell": "Number 6 of 6. One cell's values scatter about the glass's.", "atoms_in_the_cell": {"Al": 8, "Bi": 22, "O": 57, "Pb": 12}, "structure": {"method": "A learned potential's quench, last relaxed in r²SCAN+rVV10 by our DFT code.", "cubic_cell_side_angstrom": 12.046, "positions_angstrom": {"Al": [[1.79, 9.64, 5.19], [11.11, 8.53, 3.66], [4.33, 8.94, 3.0], [1.65, 10.57, 10.17], [4.73, 2.1, 0.72], [11.17, 10.05, 11.32], [11.73, 5.77, 2.27], [8.83, 3.25, 7.29]], "Bi": [[7.32, 8.64, 9.28], [5.41, 6.43, 11.09], [10.48, 2.93, 3.24], [1.94, 3.0, 3.54], [9.05, 9.48, 6.16], [1.06, 0.82, 0.63], [5.24, 2.55, 5.26], [8.99, 8.17, 0.55], [1.24, 7.32, 11.18], [10.57, 0.5, 8.48], [5.93, 6.16, 6.7], [11.77, 3.88, 7.04], [6.19, 3.62, 9.41], [8.11, 0.59, 5.17], [3.08, 8.26, 8.05], [4.05, 11.98, 3.18], [2.63, 0.26, 7.5], [7.81, 3.81, 1.17], [7.35, 8.62, 3.41], [11.49, 3.81, 11.55], [12.0, 0.26, 5.2], [5.21, 5.38, 2.82]], "O": [[1.68, 8.5, 6.51], [11.49, 8.3, 11.44], [5.31, 4.24, 7.43], [9.95, 7.91, 4.85], [0.45, 5.79, 6.14], [7.58, 9.45, 1.48], [6.47, 10.45, 9.83], [2.3, 11.92, 11.16], [1.9, 11.96, 2.32], [0.2, 9.7, 4.39], [11.2, 5.3, 8.58], [7.18, 5.63, 2.06], [6.06, 5.32, 4.73], [3.78, 9.77, 1.58], [5.61, 7.35, 9.15], [8.02, 4.49, 8.24], [5.08, 1.97, 11.0], [2.9, 9.08, 3.98], [5.76, 3.31, 1.45], [11.97, 5.57, 0.52], [3.05, 4.21, 4.88], [7.24, 7.89, 11.22], [4.38, 4.71, 10.09], [0.61, 0.8, 7.51], [11.98, 10.7, 9.94], [10.63, 0.68, 3.54], [10.11, 0.13, 6.4], [10.18, 2.55, 8.22], [10.1, 5.25, 2.68], [5.66, 9.86, 3.79], [5.83, 0.41, 5.03], [10.25, 9.21, 2.28], [5.24, 7.49, 2.76], [2.52, 10.38, 8.68], [0.82, 4.78, 3.16], [2.17, 9.22, 11.21], [11.68, 11.12, 0.63], [10.99, 2.61, 1.16], [8.53, 10.4, 4.32], [9.58, 4.34, 11.19], [4.06, 2.01, 3.52], [8.48, 0.42, 9.44], [0.09, 7.32, 2.94], [0.54, 2.35, 5.04], [1.44, 7.27, 9.03], [2.97, 2.51, 0.6], [8.37, 2.88, 3.05], [3.73, 2.07, 6.61], [4.89, 0.42, 1.3], [3.86, 6.55, 6.64], [7.66, 2.05, 6.78], [7.15, 8.56, 6.03], [9.39, 9.91, 11.33], [2.38, 11.24, 5.69], [9.85, 4.0, 6.0], [7.52, 11.21, 6.74], [6.95, 5.09, 10.8]], "Pb": [[5.53, 10.27, 6.02], [6.58, 0.44, 8.35], [1.94, 6.37, 4.56], [8.87, 5.69, 4.48], [4.37, 10.8, 11.76], [9.64, 11.34, 2.07], [11.72, 7.32, 7.51], [7.75, 11.59, 11.35], [3.09, 2.74, 10.45], [3.04, 4.28, 7.19], [1.42, 9.64, 1.9], [9.22, 5.78, 9.61]]}}, "density": {"method": "The volume that VASP's r²SCAN+rVV10 gave after the learned potential's quench.", "known_error": "It was 4% from the measured density (root mean square) in 45 oxide glasses and dense films.", "g_per_cm3": 7.8}, "thermal_conductivity": {"method": "Calculated by the harmonic theory of Allen and Feldman, in r²SCAN+rVV10 without spin, by our plane-wave PAW DFT code. That relaxed the cell's atoms again at its volume, to 0.003 eV/Å, and found its force constants by perturbation theory, at 500 eV and Γ. They were interpolated to 4×4×4 wavevectors, with the long-ranged forces of the Born charges. A mode's diffusivity sums its couplings to the others by the heat flux, and we gave that sum's delta function a Gaussian's standard deviation of 0.79 meV, which is four spacings of the lower half of the modes. The modes have Bose–Einstein statistics, and the structure is frozen at every temperature. Anharmonicity, the long free paths of sound waves, any electrons' heat and a film's interfaces are left out.", "known_error": "It usually reads low, and it failed its check on films. For about 55 bulk oxide glasses at room temperature, it gave a median 0.8 of the measured value, and 0.65 to 1.1 for eight in ten. About a quarter of those were measured as diffusivities, which we multiplied by our own heat capacities. For 19 oxide and nitride films the median was 0.8 too, but that range was 0.5 to 1.6, and it predicted the changes between one laboratory's films no better than assuming none. In–Zn and In–Ga–Zn oxides read 0.45 to 0.75, and no oxide of Hf or Zr could be checked. Other temperatures are nearly unchecked, and the cold values can be much lower still, as Si₃N₄'s was at 100 K.", "at_300_k_w_per_m_k": 0.421, "along_x_y_and_z_at_300_k_w_per_m_k": [0.43, 0.444, 0.39], "by_temperature_w_per_m_k": {"100 K": 0.246, "150 K": 0.316, "200 K": 0.366, "250 K": 0.399, "300 K": 0.421, "400 K": 0.448, "500 K": 0.462, "600 K": 0.471}}, "dielectric_response": {"method": "Perturbation theory in r²SCAN+rVV10 by our DFT code, on a shifted 2×2×2 mesh, with the ions' part from the harmonic modes at Γ. One soft mode can dominate that part in a cell.", "known_error": "These weren't themselves checked against measurements. In 356 oxide cells both constants were a median 2% above those of a method in VASP, whose static constant erred by about 25% against measured oxides. That one was 1.6 to 1.8 times too high for five of nine films with much La or Zr, and only 0.4 to 0.6 of the four highest measured constants, those of Nb₂O₅, SrTa₂O₆, LaLuO₃ and a bismuth borate.", "electronic_dielectric_constant": 4.9, "static_dielectric_constant": 21.8, "mean_born_charges_e": {"Al": 2.79, "Bi": 3.73, "O": -2.44, "Pb": 2.88}}, "run_times": ["r²SCAN+rVV10 relaxation, perturbation theory with a field and Allen–Feldman sums in our DFT code (99 atoms): 899 s on 16 vCPUs (AMD EPYC)."]}